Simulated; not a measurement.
{"formula": "Cu2CdSi0.625Ge0.375S4", "space_group": "Pmn2_1", "property": "random alloy", "of": {"alloy": "Cu2CdSi1-xGexS4", "x": 0.375}, "method": {"name": "r²SCAN on a special quasirandom cell of 128 atoms, at 0 K and without the entropy of mixing; the gap is HSE06's without spin–orbit coupling, self-consistent on one k-point, plus what a dense mesh adds in the end members, and with degenerate band edges averaged", "program": "The DFT code, and icet 4.0 for the arrangement", "known_error": "In our tests on 80 compounds of Cu or Ag, HSE06 missed the measured gap by 0.35 eV on average, and was usually too narrow; in 15 alloys, mostly of tetrahedral semiconductors, its bowing was 0.2 eV off on average."}, "notes": ["In our tests two codes' mixing energies differed by up to 1.3 meV per atom, which here would be 0.04 eV in the interaction parameter.", "The distances are means over each shared site's 4 nearest atoms."], "values": {"band_gap_eV": 2.05, "band_gap_with_spin_orbit_eV": 2.04, "gap_type": "direct", "valence_top_at": "Γ", "conduction_bottom_at": "Γ", "bowing_at_this_x_eV": 0.18, "end_members_gaps_in_this_structure_eV": {"Cu2CdSiS4": 2.34, "Cu2CdGeS4": 1.68}, "mixing_energy_meV_per_atom": 0.8, "interaction_parameter_eV_per_shared_site": 0.026, "formation_energy_eV_per_atom": -0.595, "density_g_per_cm3": 4.42, "volume_Å3_per_atom": 19.36, "volume_above_vegards_law_percent": 0.0, "mean_nearest_neighbour_distances_Å": {"Si–S": 2.15, "Ge–S": 2.24}}, "structure": {"cell": {"a": 7.645, "b": 6.475, "c": 6.259}, "sites": [["Cu", "4b", 0.2488, 0.1741, 0], ["Cd", "2a", 0, 0.3453, 0.4975], [{"Si": 0.625, "Ge": 0.375}, "2a", 0, 0.6795, 0.9944], ["S", "2a", 0, 0.3535, 0.9038], ["S", "2a", 0, 0.7072, 0.3422], ["S", "4b", 0.2263, 0.8419, 0.8646]], "relaxed_in": "r²SCAN", "starting_structure": "one between the relaxed Cu2CdSiS4 and Cu2CdGeS4, both begun in the structure of Cu2CdSiS4, which is a calculated one from the Materials Project"}, "ground_state": {"method": "r²SCAN", "program": "dft", "energy_above_hull_meV_per_atom": 1}, "notes_on_the_results": {"notes": ["The structure is the supercell's average, in Cu2CdSiS4's symmetry, and the atoms lie up to 0.07 Å from its sites. A learned potential took the relaxation's first steps, and DFT finished it.", "The formation energy is relative to fcc Cu, hcp Cd, diamond Ge, diamond Si and orthorhombic S₈."]}, "run_times": {"this_property": ["r²SCAN single point, 2 runs (16 atoms): 42 s (36 k-points, spin-polarised) and 49 s (120 k-points) on 4 vCPUs (Intel Xeon).", "r²SCAN relaxation (16 atoms, 36 k-points, 5 steps): 17 s on 4 vCPUs (AMD EPYC).", "r²SCAN single point with band energies (16 atoms, 36 k-points, bands at 72 k-points): 19 s on 16 vCPUs (Intel Xeon).", "r²SCAN single point with band energies (16 atoms, 36 k-points, bands at 4 k-points): 21 s on 4 vCPUs (Intel Xeon).", "The learned potential PET-MAD, first guess at the structure, which DFT may not use (16 atoms): 10 s on 4 vCPUs (Intel Xeon).", "r²SCAN single point, 5 runs (16 atoms): from 25 s (36 k-points, spin-polarised) to 37 s (64 k-points) on 4 vCPUs (AMD EPYC), summing to 2.7 min.", "r²SCAN relaxation, 2 runs (4 steps): 13 s (16 atoms, 72 k-points) and 2.8 min (128 atoms, 2×2×2 k-mesh) on 16 vCPUs (AMD EPYC).", "r²SCAN single point with band energies, 2 runs: 21 s (16 atoms, 72 k-points, bands at 95 k-points) and 34 s (128 atoms, 1 k-point, bands at 2 k-points) on 16 vCPUs (AMD EPYC).", "r²SCAN single point with band energies, 3 runs (16 atoms): from 11 s (8 k-points, bands at 2 k-points) to 22 s (72 k-points, bands at 4 k-points) on 4 vCPUs (AMD EPYC), summing to 47 s.", "The learned potential PET-MAD, relaxations of the shaken end members, with the choice of their supercell (128 atoms): 59 s on 4 vCPUs (Intel Xeon).", "HSE06 single point with band energies, 4 runs (16 atoms, bands at 2 k-points): from 26 s to 44 s (both of those: 54 k-points) on 16 vCPUs (AMD EPYC), summing to 2.2 min.", "icet and the learned potential PET-MAD, search for a special quasirandom structure, and its relaxation to start DFT from (128 atoms): 40 s on 4 vCPUs (AMD EPYC).", "r²SCAN+SOC single point with band energies, 2 runs (16 atoms, 8 k-points, bands at 2 k-points): 33 to 34 s each on 4 vCPUs (AMD EPYC).", "HSE06 single point with unfolded bands (128 atoms, 1 k-point, bands at 2 k-points): 40 min on 32 vCPUs (AMD EPYC).", "Together these used 24 vCPU-hours.", "Its runs, timed or not, include those on its pure end members."]}}